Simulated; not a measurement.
{"series": "A molecule parts over two of the surface's atoms (the proton's relay: none; the surface: GaAs(110), with one OH on each top Ga and one H on each top As; the atoms to which its halves are drawn: Ga and AsH)", "what_changes": "the etchant", "about": "These values are gathered from the members' own records, and the series may have further members that aren't given here. A pair of members is compared in the methods that have both. The methods disagree on it if two put it in opposite orders, each by more than any stated margin, and it's otherwise too close to tell if one is within that margin. Signs are counted likewise. A percentage is null where the mean size is within the margin. Agreement between methods doesn't show that they're right.", "quantities": [{"quantity": "the largest rise on the whole way from the reactants to the products, any desorption included, in eV", "methods_and_checks": ["Plane-wave PAW DFT on slabs in the DFT code, with no zero-point terms. A learned potential proposed the structures, r²SCAN+rVV10 converged them, and any other method is a single point on those. This sort of step hasn't been checked against measurements. Where 17 saddles from the same search were set against experiments, mostly for small molecules on silicon and metals, r²SCAN+rVV10's energy from the gas was off by 0.38 eV on average (70% of their mean size), and too low in 16. RPBE has no dispersion term, so can put a state that dispersion binds, as it does a large adsorbed molecule, far too high. The methods' agreement is therefore also counted without it."]}, {"quantity": "the saddle's energy from the gas, in eV"}, {"quantity": "the reaction energy, in eV", "methods_and_checks": ["Plane-wave PAW DFT on slabs in the DFT code, with no zero-point terms. A learned potential proposed the structures, r²SCAN+rVV10 converged them, and any other method is a single point on those. This sort of step hasn't been checked against measurements. Where 17 saddles from the same search were set against experiments, mostly for small molecules on silicon and metals, r²SCAN+rVV10's energy from the gas was off by 0.38 eV on average (70% of their mean size), and too low in 16. RPBE has no dispersion term, so can put a state that dispersion binds, as it does a large adsorbed molecule, far too high. The methods' agreement is therefore also counted without it."], "agreement": {"margin": 0.03, "all methods but RPBE": {"on_each_pair's_order": {"agree": 4, "disagree": 1, "too_close_to_tell": 1}}, "all methods": {"on_each_pair's_order": {"agree": 3, "disagree": 3}}, "HSE06-D3(BJ) against r²SCAN+rVV10": {"on_each_pair's_order": {"agree": 4, "disagree": 0, "too_close_to_tell": 2}, "mean_difference": 0.165, "mean_absolute_difference_as_percent_of_the_mean_size": 57.4}, "rev-vdW-DF2 against r²SCAN+rVV10": {"on_each_pair's_order": {"agree": 4, "disagree": 0, "too_close_to_tell": 2}, "mean_difference": 0.112, "mean_absolute_difference_as_percent_of_the_mean_size": 39.1}, "ωB97M-V against r²SCAN+rVV10": {"on_each_pair's_order": {"agree": 4, "disagree": 0, "too_close_to_tell": 2}, "mean_difference": 0.0675, "mean_absolute_difference_as_percent_of_the_mean_size": 23.5}, "RPBE against r²SCAN+rVV10": {"on_each_pair's_order": {"agree": 3, "disagree": 1, "too_close_to_tell": 2}, "mean_difference": 0.69, "mean_absolute_difference_as_percent_of_the_mean_size": 240.0}}}]}